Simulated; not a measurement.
{"property": "hyperfine couplings of a paramagnetic defect, as ESR and ENDOR would see them", "host": "wurtzite GaN", "formula": "GaN", "defect": "Mg on a site of Ga next to Mn on a site of Ga", "symbol": "Mg_Ga–Mn_Ga", "charge": 0, "spin_S": "3/2", "method": "Every coupling is calculated by DFT, and not measured, in the plane-wave PAW program VASP 6.6.1 (a patched build), with the tensors as in Szász, Hornos, Marsman and Gali (Phys. Rev. B 88, 075202). Each is under its method's name: the screened hybrid HSE06; DD-PBE0, an unscreened hybrid with a share of 1/ε∞ = 0.184 of exact exchange (with ε∞ from r²SCAN in our DFT code); the meta-GGA r²SCAN; or the GGA PBEsol. With less exact exchange a trapped carrier tends to spread further. The cell has 156 sites, on r²SCAN's lattice from our DFT code, with the Γ point alone, a cutoff of 405 eV and the PAW files Ga_d_GW, Mg_pv, Mn_pv and N. The starting structure and the spin came from an earlier search over sites, shapes and spins, in r²SCAN and HSE06 in our DFT code. HSE06 relaxed it at that spin, aiming at forces under 0.05 eV/Å. Each method was then made self-consistent at that one structure and spin, from HSE06's orbitals. To show the one k-point's error, which is probably smaller in the hybrids, PBEsol was also run on a 2×2×2 Monkhorst–Pack mesh. The contact term includes VASP's perturbative term for the core's polarisation at Mn and N, which VASP finds with a GGA's potential in every method. It leaves out the frozen core's polarisation at Ga and Mg. No zero-field splitting is given, since this method can't give one for spins on heavier atoms or on separate anions. The calculation is scalar-relativistic, with no spin–orbit coupling, and so has no g shift and no orbital term. It has no vibrations either. Nuclear spins, moments and abundances are from EasySpin's table, after Stone (IAEA INDC(NDS)-0658 and 0650).", "lab_check": "For transition-metal guests' own nuclei, the method missed its check against 28 measured couplings: HSE06's median error in a coupling's size was 39%, with 8 within 30%. DD-PBE0's was 39%, r²SCAN's 51% and PBEsol's 48%. Even the 16 d³ and d⁵ ions of V to Fe, which have little orbital moment, were all too small in size in HSE06, by 30 to 57%. The 5 d⁷ and d⁸ ions of Co, Ni and Cu, whose orbital term is left out, were all too large, by 15 to 216%. For nuclei other than transition-metal guests' own, the method passed its check against 73 measured couplings of 45 centres: HSE06's median error in a coupling's size was 7%, with 65 within 30%. DD-PBE0's was 7%, r²SCAN's 10% and PBEsol's 19%. HSE06's median error in 16 measured quadrupole couplings' sizes was 8%, and 58 of 71 centres had the point group of their source's model. Signs weren't checked, and many of the measured values were read from abstracts or from others' tables. Another 8 measured centres have no finished calculation.", "known_error": "In tests in HSE06 on a few centres, the largest coupling of the atom with the most spin changed by up to 7% in a cell twice as large (5 centres, in SiC, AlN, Si₃N₄ and HfO₂), by up to 3% with a higher cutoff and finer grids (9 centres), and by under 1% when relaxed further (10). In the first two of those tests, weaker couplings changed by up to 11% and 6%. All of those were at the Γ point. For five more centres in smaller cells of InGaZnO₄, In₂O₃ and ZnO, three of them at a mean-value point, the higher cutoff and finer grids changed none by over 4%. In narrower gaps the spin reaches further, and the errors are larger: for Se⁺ in Si, in PBEsol, 512 sites on a mesh changed the nearest Si's coupling by about 20%, and a weaker one by over a factor of two. Each PAW file was tested on a few small radicals or free ions, against all-electron X2C in PySCF in the same functional, with the coupling's operator by our own code. Each isotope below has VASP's error in a for the worst test with s-like spin, and for the worst with pure p or d spin, whose a comes from polarisation alone, where there was such a test. Those errors are percentages of the all-electron HSE06 value, and a positive one lies on the side away from zero. With p or d spin, much of r²SCAN's and PBEsol's difference from HSE06 in a is this error in the core's treatment, so b and the atoms' spins compare the functionals more fairly. The field gradients weren't tested in that way. Quadrupole couplings of B, Zn, Ga, Ge and In may be somewhat off. Searching 61 defects again, with three times the random moves, found a lower state at 7 of their 183 stable charges (4%).", "definitions": "Couplings are for H = S·A·I, with the state's whole spin S, and include the sign of the isotope's magnetic moment. The isotropic part a is the contact term. The axial part b is half of the dipolar principal value of largest size, so an axial tensor has a + 2b along its axis and a − b across it. At g = 2, 28.0 MHz splits a line by 1 mT. Vzz is the electric field gradient's principal value of largest size, and η is |Vxx − Vyy|/|Vzz|. In the methods other than HSE06, b and Vzz are from the principal values whose axes lie nearest to HSE06's. An atom's spin is the net spin, in electrons, of all the space that is nearer to it than to any other atom, so a vacancy's is shared among its neighbours. The parts by angular momentum are those within its PAW sphere, which misses much of a diffuse orbital and can take in some of a neighbour's. Places are in Å from the defect's middle. They and the axes are in the Cartesian frame of the primitive cell below. A small v is a vacancy.", "notes": ["Spin lies in the d shell of Mn. Except in high-spin d⁵ and octahedral d³, the missing orbital term can change its couplings by up to a factor of three, or even their sign."], "structure_in_HSE06": {"in_words": "One Mn lies on a 4-fold site of Ga, with 4 N at 1.81 to 1.94 Å. One Mg lies on a 4-fold site of Ga, with 4 N at 2.02 to 2.12 Å. Those two atoms are 3.18 Å apart.", "atoms_as_element_x_y_z_spin": ["Mn 0.81 -0.47 -1.29 3.08", "Mg -0.81 0.47 1.29 0.00", "N 0.90 -0.53 0.52 -0.11", "N -0.73 0.44 -1.87 -0.10", "N 2.36 0.50 -1.89 0.02", "N 0.76 -2.31 -1.88 0.02", "N -2.46 -0.51 0.66 0.00", "N -0.79 2.39 0.66 0.00", "N -0.79 0.45 3.33 0.00"]}, "spin_on_all_atoms_by_element": {"HSE06": {"Ga": 0.1, "Mg": 0.0, "Mn": 3.08, "N": -0.18}, "DD-PBE0": {"Ga": 0.1, "Mg": 0.0, "Mn": 2.97, "N": -0.08}, "r²SCAN": {"Ga": 0.12, "Mg": 0.0, "Mn": 2.88, "N": -0.01}, "PBEsol": {"Ga": 0.14, "Mg": 0.01, "Mn": 2.68, "N": 0.17}, "PBEsol on the mesh": {"Ga": 0.14, "Mg": 0.01, "Mn": 2.67, "N": 0.18}}, "isotopes": {"⁵⁵Mn": {"I": "5/2", "γ/2π_MHz/T": 10.529, "Q_barn": 0.33, "natural_abundance_percent": 100.0, "tests_on_radicals": {"with pure d spin": {"all_electron_a_in_HSE06_MHz": -291, "VASP's_error_percent": {"HSE06": -9, "r²SCAN": 13, "PBEsol": 0}}}}, "²⁵Mg": {"I": "5/2", "γ/2π_MHz/T": -2.608, "Q_barn": 0.199, "natural_abundance_percent": 10.0, "tests_on_radicals": {"with s-like spin": {"all_electron_a_in_HSE06_MHz": -177, "VASP's_error_percent": {"HSE06": 0, "r²SCAN": -6, "PBEsol": 0}}, "VASP's_error_in_b_in_HSE06_percent": 1}}, "⁶⁹Ga": {"I": "3/2", "γ/2π_MHz/T": 10.248, "Q_barn": 0.171, "natural_abundance_percent": 60.108, "tests_on_radicals": {"with s-like spin": {"all_electron_a_in_HSE06_MHz": 1783, "VASP's_error_percent": {"HSE06": -1, "r²SCAN": -3, "PBEsol": 0}}, "with pure p spin": {"all_electron_a_in_HSE06_MHz": -310, "VASP's_error_percent": {"HSE06": 22, "r²SCAN": 31, "PBEsol": 5}}, "VASP's_error_in_b_in_HSE06_percent": -2}}, "¹⁴N": {"I": "1", "γ/2π_MHz/T": 3.078, "Q_barn": 0.02044, "natural_abundance_percent": 99.632, "tests_on_radicals": {"with s-like spin": {"all_electron_a_in_HSE06_MHz": 127, "VASP's_error_percent": {"HSE06": 2, "r²SCAN": 13, "PBEsol": 5}}, "with pure p spin": {"all_electron_a_in_HSE06_MHz": 26.2, "VASP's_error_percent": {"HSE06": 6, "r²SCAN": 67, "PBEsol": 22}}, "VASP's_error_in_b_in_HSE06_percent": 3}}}, "about_the_shells": "No symmetry was imposed on the runs. The approximate point group has those of the crystal's operations that keep the nearby atoms within 0.07 Å (0.2 Å in a flexible network, if its bonds match), and the main spins and their couplings within 15%, in HSE06 or on a mesh if one was run. Spins and tensors are averaged over it, since the supercell and its k-point often have less symmetry than the defect. Where they split like nuclei by more than that, the group found is too low. A shell is the nuclei of one element that lie about as far from the defect's middle and whose principal values match within about 5% of the largest, by symmetry or by chance. Its values are their mean, and its place, neighbours and axis are those of one of them. Only the defect's own atoms, those with the most spin and the most strongly coupled are given, and none that lies nearly as close to the defect's image in the next cell. The values are for one frozen structure, whose spin can be gathered on fewer atoms than ESR finds. A real centre that hops or tunnels between like distortions shows their average, and one on another of the host's sites may differ.", "approximate_point_group": "Cs", "shells": [{"nucleus": "⁵⁵Mn", "count": 1, "role": "the defect's own and the one with the most spin in HSE06", "place_Å": "0.81 -0.47 -1.29", "neighbours": "4 N at 1.81 to 1.94 Å", "spin_on_each_atom": {"HSE06": 3.081, "DD-PBE0": 2.969, "r²SCAN": 2.883, "PBEsol": 2.682, "PBEsol on the mesh": 2.674}, "spin_in_its_sphere_in_HSE06": {"s": 0.021, "p": 0.023, "d": 2.984}, "isotropic_a_MHz": {"HSE06": -89.3, "DD-PBE0": -89.8, "r²SCAN": -67.3, "PBEsol": -83.9, "PBEsol on the mesh": -83.7}, "core's_part_of_a_in_HSE06_MHz": -253, "axial_b_MHz": {"HSE06": -39.1, "DD-PBE0": -39.5, "r²SCAN": -36.8, "PBEsol": -38.7, "PBEsol on the mesh": -38.8}, "principal_values_in_HSE06_MHz": [-168, -65.6, -34.9], "axis_of_b_in_HSE06": "0.49 -0.29 0.82", "quadrupole_coupling_eQVzz/h_MHz": {"HSE06": 73.4, "DD-PBE0": 72.1, "r²SCAN": 66.1, "PBEsol": 66.4, "PBEsol on the mesh": 66.7}, "η_in_HSE06": 0.79}, {"nucleus": "²⁵Mg", "count": 1, "role": "the defect's own", "place_Å": "-0.81 0.47 1.29", "from_the_nearest_atom_with_the_most_spin_Å": 3.18, "neighbours": "4 N at 2.02 to 2.12 Å", "spin_on_each_atom": {"HSE06": 0.003, "DD-PBE0": 0.004, "r²SCAN": 0.004, "PBEsol": 0.005, "PBEsol on the mesh": 0.005}, "spin_in_its_sphere_in_HSE06": {"s": 0.001, "p": 0.001}, "isotropic_a_MHz": {"HSE06": -0.8, "DD-PBE0": -0.75, "r²SCAN": -0.74, "PBEsol": -0.66, "PBEsol on the mesh": -0.68}, "axial_b_MHz": {"HSE06": -0.15, "DD-PBE0": -0.14, "r²SCAN": -0.14, "PBEsol": -0.14, "PBEsol on the mesh": -0.14}, "principal_values_in_HSE06_MHz": [-1.09, -0.66, -0.64], "axis_of_b_in_HSE06": "-0.52 0.30 0.80", "quadrupole_coupling_eQVzz/h_MHz": {"HSE06": 7.1, "DD-PBE0": 7.09, "r²SCAN": 6.91, "PBEsol": 7.11, "PBEsol on the mesh": 7.12}, "η_in_HSE06": 0.45}, {"nucleus": "⁶⁹Ga", "count": 2, "place_Å": "2.42 0.48 1.29", "from_the_nearest_atom_with_the_most_spin_Å": 3.18, "neighbours": "4 N at 1.94 to 1.98 Å", "spin_on_each_atom": {"HSE06": 0.011, "DD-PBE0": 0.012, "r²SCAN": 0.014, "PBEsol": 0.016, "PBEsol on the mesh": 0.016}, "spin_in_its_sphere_in_HSE06": {"s": 0.005, "p": 0.009}, "isotropic_a_MHz": {"HSE06": 29.9, "DD-PBE0": 30.0, "r²SCAN": 35.1, "PBEsol": 35.5, "PBEsol on the mesh": 35.7}, "axial_b_MHz": {"HSE06": 1.78, "DD-PBE0": 1.94, "r²SCAN": 2.1, "PBEsol": 2.44, "PBEsol on the mesh": 2.41}, "principal_values_in_HSE06_MHz": [33.4, 28.1, 28.0], "axis_of_b_in_HSE06": "0.76 0.43 0.49", "quadrupole_coupling_eQVzz/h_MHz": {"HSE06": 11.7, "DD-PBE0": 11.7, "r²SCAN": 11.0, "PBEsol": 11.3, "PBEsol on the mesh": 11.4}, "η_in_HSE06": 0.7}, {"nucleus": "⁶⁹Ga", "count": 2, "place_Å": "-0.78 2.34 -1.24", "from_the_nearest_atom_with_the_most_spin_Å": 3.23, "neighbours": "4 N at 1.90 to 2.01 Å", "spin_on_each_atom": {"HSE06": 0.01, "DD-PBE0": 0.01, "r²SCAN": 0.012, "PBEsol": 0.013, "PBEsol on the mesh": 0.013}, "spin_in_its_sphere_in_HSE06": {"s": 0.004, "p": 0.007}, "isotropic_a_MHz": {"HSE06": 25.7, "DD-PBE0": 25.9, "r²SCAN": 30.1, "PBEsol": 30.6, "PBEsol on the mesh": 30.9}, "axial_b_MHz": {"HSE06": 1.49, "DD-PBE0": 1.58, "r²SCAN": 1.68, "PBEsol": 1.87, "PBEsol on the mesh": 1.86}, "principal_values_in_HSE06_MHz": [28.7, 24.4, 24.0], "axis_of_b_in_HSE06": "-0.15 0.94 0.32", "quadrupole_coupling_eQVzz/h_MHz": {"HSE06": 18.8, "DD-PBE0": 18.6, "r²SCAN": 17.8, "PBEsol": 17.7, "PBEsol on the mesh": 17.7}, "η_in_HSE06": 0.74}, {"nucleus": "⁶⁹Ga", "count": 2, "place_Å": "2.39 2.34 -1.27", "from_the_nearest_atom_with_the_most_spin_Å": 3.22, "neighbours": "4 N at 1.94 to 1.95 Å", "spin_on_each_atom": {"HSE06": 0.013, "DD-PBE0": 0.013, "r²SCAN": 0.014, "PBEsol": 0.017, "PBEsol on the mesh": 0.017}, "spin_in_its_sphere_in_HSE06": {"s": 0.003, "p": 0.006, "d": 0.003}, "isotropic_a_MHz": {"HSE06": 18.9, "DD-PBE0": 19.8, "r²SCAN": 22.5, "PBEsol": 25.6, "PBEsol on the mesh": 28.1}, "axial_b_MHz": {"HSE06": 1.61, "DD-PBE0": 1.68, "r²SCAN": 1.74, "PBEsol": 1.92, "PBEsol on the mesh": 1.9}, "principal_values_in_HSE06_MHz": [22.1, 17.9, 16.7], "axis_of_b_in_HSE06": "-0.04 0.93 0.36", "quadrupole_coupling_eQVzz/h_MHz": {"HSE06": 4.93, "DD-PBE0": 5.0, "r²SCAN": 4.96, "PBEsol": 5.09, "PBEsol on the mesh": 5.05}, "η_in_HSE06": 0.58}, {"nucleus": "⁶⁹Ga", "count": 1, "place_Å": "-0.78 0.46 -3.88", "from_the_nearest_atom_with_the_most_spin_Å": 3.18, "neighbours": "4 N at 1.93 to 2.01 Å", "spin_on_each_atom": {"HSE06": 0.005, "DD-PBE0": 0.005, "r²SCAN": 0.006, "PBEsol": 0.006, "PBEsol on the mesh": 0.006}, "spin_in_its_sphere_in_HSE06": {"s": 0.003, "p": 0.003, "d": -0.001}, "isotropic_a_MHz": {"HSE06": 17.8, "DD-PBE0": 17.1, "r²SCAN": 19.4, "PBEsol": 17.7, "PBEsol on the mesh": 17.6}, "axial_b_MHz": {"HSE06": 0.91, "DD-PBE0": 0.94, "r²SCAN": 1.0, "PBEsol": 1.05, "PBEsol on the mesh": 1.07}, "principal_values_in_HSE06_MHz": [19.6, 17.0, 16.8], "axis_of_b_in_HSE06": "0.40 -0.23 0.89", "quadrupole_coupling_eQVzz/h_MHz": {"HSE06": 18.9, "DD-PBE0": 18.7, "r²SCAN": 18.1, "PBEsol": 17.9, "PBEsol on the mesh": 18.0}, "η_in_HSE06": 0.07}, {"nucleus": "⁶⁹Ga", "count": 2, "place_Å": "3.98 -0.46 -1.27", "from_the_nearest_atom_with_the_most_spin_Å": 3.17, "neighbours": "4 N at 1.94 to 1.98 Å", "spin_on_each_atom": {"HSE06": 0.005, "DD-PBE0": 0.006, "r²SCAN": 0.006, "PBEsol": 0.008, "PBEsol on the mesh": 0.008}, "spin_in_its_sphere_in_HSE06": {"s": 0.002, "p": 0.002}, "isotropic_a_MHz": {"HSE06": 13.0, "DD-PBE0": 12.9, "r²SCAN": 14.1, "PBEsol": 14.6, "PBEsol on the mesh": 14.7}, "axial_b_MHz": {"HSE06": 0.7, "DD-PBE0": 0.75, "r²SCAN": 0.74, "PBEsol": 0.94, "PBEsol on the mesh": 0.96}, "principal_values_in_HSE06_MHz": [14.4, 12.5, 12.0], "axis_of_b_in_HSE06": "0.98 -0.17 0.13", "quadrupole_coupling_eQVzz/h_MHz": {"HSE06": 8.96, "DD-PBE0": 9.03, "r²SCAN": 8.9, "PBEsol": 9.06, "PBEsol on the mesh": 8.98}, "η_in_HSE06": 0.27}, {"nucleus": "¹⁴N", "count": 1, "place_Å": "0.90 -0.53 0.52", "from_the_nearest_atom_with_the_most_spin_Å": 1.81, "neighbours": "1 Mn at 1.81 Å, 2 Ga at 1.97 to 1.98 Å and 1 Mg at 2.12 Å", "spin_on_each_atom": {"HSE06": -0.106, "DD-PBE0": -0.071, "r²SCAN": -0.043, "PBEsol": 0.006, "PBEsol on the mesh": 0.004}, "spin_in_its_sphere_in_HSE06": {"s": -0.006, "p": -0.092}, "isotropic_a_MHz": {"HSE06": -4.1, "DD-PBE0": -3.38, "r²SCAN": -2.41, "PBEsol": -2.18, "PBEsol on the mesh": -2.2}, "core's_part_of_a_in_HSE06_MHz": 2.12, "axial_b_MHz": {"HSE06": -2.26, "DD-PBE0": -1.94, "r²SCAN": -1.68, "PBEsol": -1.26, "PBEsol on the mesh": -1.28}, "principal_values_in_HSE06_MHz": [-8.62, -2.89, -0.8], "axis_of_b_in_HSE06": "0.03 -0.02 1.00", "quadrupole_coupling_eQVzz/h_MHz": {"HSE06": 1.75, "DD-PBE0": 1.61, "r²SCAN": 1.5, "PBEsol": 1.16, "PBEsol on the mesh": 1.16}, "η_in_HSE06": 0.63}], "agreement_between_methods": {"about": "Each is against HSE06. The overlap is 1 − Σ|s − s′|/Σ(|s| + |s′|) over all atoms, and is 1 where their spins are the same. The counts and the mean are over the shells above that have a principal value of 5 MHz or more in HSE06, and the mean is of the changes' sizes, in the principal value whose axis lies nearest to that of HSE06's largest.", "DD-PBE0": {"overlap_of_the_atoms'_spins": 0.97, "shells_with_the_same_sign_of_a": "7 of 7", "same_strongest_shell": true, "mean_change_in_the_largest_principal_value_percent": 4}, "r²SCAN": {"overlap_of_the_atoms'_spins": 0.94, "shells_with_the_same_sign_of_a": "7 of 7", "same_strongest_shell": true, "mean_change_in_the_largest_principal_value_percent": 17}, "PBEsol": {"overlap_of_the_atoms'_spins": 0.88, "shells_with_the_same_sign_of_a": "7 of 7", "same_strongest_shell": true, "mean_change_in_the_largest_principal_value_percent": 20}}, "host_crystal": {"space_group": "P6_3mc", "primitive_cell_Å": ["3.1839 0.0000 0.0000", "-1.5920 2.7574 0.0000", "0.0000 0.0000 5.1846"], "supercell_matrix": [[3, -1, 1], [-2, -3, 2], [1, -2, -2]], "nearest_image_Å": 12.6}, "run_times": ["a rough start in PBEsol or PBEsol+U, an HSE06 relaxation, and the couplings in HSE06 and then in the three other methods, and in PBEsol on a mesh, in VASP (156 atoms): 10,832 s on 32 vCPUs (AMD EPYC)."]}